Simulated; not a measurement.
{"series": "Loss of H from BHₙBr₃₋ₙ as a radical, in the gas", "what_changes": "the number of H ligands, n", "about": "These values are gathered from the members' own records, and the series may have further members that aren't given here. A pair of members is compared in the methods that have both. The methods disagree on it if two put it in opposite orders, each by more than any stated margin, and it's otherwise too close to tell if one is within that margin. Signs are counted likewise. A percentage is null where the mean size is within the margin. Agreement between methods doesn't show that they're right.", "quantities": [{"quantity": "the reaction's enthalpy at 298 K, in kJ/mol", "methods_and_checks": ["Single points, in Gaussian bases, on PBE0-D3(BJ) structures, with shared vibrational and spin–orbit terms. CCSD(T) is in a triple-zeta basis, with MP2's correction to quadruple zeta. A member may never have been made. The check that follows covers only the members that are marked as within it. On 36 measured main-group bond enthalpies (nearly all to H, halogens or alkyls, and none of them to Ga or In), ωB97M-V is off by a mean of 10 kJ/mol (3.1%), and passes the marks that were set beforehand."], "members": [{"member": "BHBr2", "ωB97M-V": 439.0, "PBE0-D3(BJ)": 415.0, "r²SCAN-D4": 409.2, "ωB97M(2)": 435.6, "CCSD(T)": 432.2}, {"member": "BH2Br", "ωB97M-V": 441.1, "PBE0-D3(BJ)": 418.6, "r²SCAN-D4": 414.0, "ωB97M(2)": 437.8, "CCSD(T)": 435.0}, {"member": "BH3", "ωB97M-V": 444.8, "PBE0-D3(BJ)": 423.9, "r²SCAN-D4": 421.3, "ωB97M(2)": 441.0, "CCSD(T)": 438.9}], "agreement": {"margin": 4.0, "all methods": {"on_each_member's_sign": {"agree": 3, "disagree": 0}, "on_each_pair's_order": {"agree": 1, "disagree": 0, "too_close_to_tell": 2}}, "PBE0-D3(BJ) against ωB97M-V": {"on_each_member's_sign": {"agree": 3, "disagree": 0}, "on_each_pair's_order": {"agree": 1, "disagree": 0, "too_close_to_tell": 2}, "mean_difference": -22.5, "mean_absolute_difference_as_percent_of_the_mean_size": 5.1, "mean_absolute_difference_in_changes_between_members_as_percent_of_their_mean_size": null}, "r²SCAN-D4 against ωB97M-V": {"on_each_member's_sign": {"agree": 3, "disagree": 0}, "on_each_pair's_order": {"agree": 1, "disagree": 0, "too_close_to_tell": 2}, "mean_difference": -26.8, "mean_absolute_difference_as_percent_of_the_mean_size": 6.1, "mean_absolute_difference_in_changes_between_members_as_percent_of_their_mean_size": null}, "ωB97M(2) against ωB97M-V": {"on_each_member's_sign": {"agree": 3, "disagree": 0}, "on_each_pair's_order": {"agree": 1, "disagree": 0, "too_close_to_tell": 2}, "mean_difference": -3.5, "mean_absolute_difference_as_percent_of_the_mean_size": 0.8, "mean_absolute_difference_in_changes_between_members_as_percent_of_their_mean_size": null}, "CCSD(T) against ωB97M-V": {"on_each_member's_sign": {"agree": 3, "disagree": 0}, "on_each_pair's_order": {"agree": 1, "disagree": 0, "too_close_to_tell": 2}, "mean_difference": -6.27, "mean_absolute_difference_as_percent_of_the_mean_size": 1.4, "mean_absolute_difference_in_changes_between_members_as_percent_of_their_mean_size": null}}}, {"quantity": "the length of the bond that breaks, in Å", "methods_and_checks": ["Relaxed in PBE0-D3(BJ), in the DFT code. On 33 measured gas-phase bond lengths, PBE0-D3(BJ) is off by a mean of 0.009 Å (0.5%), and passes the marks that were set beforehand."], "members": [{"member": "BHBr2", "PBE0-D3(BJ)": 1.185}, {"member": "BH2Br", "PBE0-D3(BJ)": 1.188}, {"member": "BH3", "PBE0-D3(BJ)": 1.193}]}]}